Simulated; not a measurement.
{"formula": "ErPdZn", "space_group": "P-62m", "property": "surface energy and work function", "of": {"face": "(1 0 -1 0)", "terminations": ["Zn, with Pd at 0.51 Å beneath it as cut", "ErPdZn, with Zn at 1.57 Å beneath it as cut"]}, "method": {"name": "r²SCAN on a slab", "program": "our DFT code", "known_error": "In our r²SCAN tests, work functions were 0.2 eV too low on average and up to 0.7 (37 faces of 16 crystals), and five elements' mean surface energies within 21% of measurement; compounds' are untested."}, "notes": ["The surface stress is rough: in our test on one face of a metal, it went from 0.8 to 1.9 N/m with the mesh and the thickness.", "The slab's two sides differ, so its energy and stress are their means, and any pair of numbers is in the order of the terminations.", "The slab is bare and stoichiometric. A learned potential (PET-OMat) chose its cut and starting positions, from which r²SCAN relaxed it, with its middle held. A reconstruction may have been missed, and no other thickness was tried.", "The remaining notes are on the crystal's structure and ground state.", "A real form can lie above another if it is made at high pressure or temperature. DFT can also misrank two forms, as r²SCAN puts rutile above anatase, and hcp Co above bcc.", "Er is calculated as trivalent, with its 4f electrons held in the core, so their moment and levels are left out. Its PAW file is pslibrary's, regenerated with an added f projector that was set by agreement with VASP."], "caution": "The crystal's structure or ground state is in some doubt; see the notes after the results.", "structure": {"cell": {"a": 7.196, "c": 3.794}, "sites": [["Er", "3f", 0.4044, 0, 0], ["Pd", "1a", 0, 0, 0], ["Pd", "2d", "1/3", "2/3", 0.5], ["Zn", "3g", 0.7481, 0, 0.5]], "relaxed_in": "r²SCAN", "starting_structure": "a calculated one from the Materials Project", "slab": {"atoms": 27, "thickness_A": 18.7, "surface_cell": {"a": 3.79, "b": 7.2, "gamma": 90.0}}}, "values": {"mean_surface_energy_J_per_m2": 1.35, "work_function_eV": [3.97, 3.47], "mean_tensile_surface_stress_averaged_over_directions_N_per_m": 0.4, "outer_atoms_move_out_from_slab_middle_A": [{"Zn": -0.14}, {"Er": -0.15, "Pd": -0.13, "Zn": -0.08}]}, "ground_state": {"method": "r²SCAN", "program": "our DFT code", "energy_above_hull_meV_per_atom": 14, "magnetic_order_without_4f_moments": "none"}, "notes_on_the_results": {"notes": ["The cut breaks 14.6 Er–Zn (3.17 Å), 11.0 Er–Pd (2.90 to 2.91 Å), 11.0 Pd–Zn (2.62 to 2.74 Å) and 7.3 Zn–Zn (3.14 Å) bonds per nm², for the two new faces together.", "Another cut of this face gives 1.35 J/m², as the mean of its two sides.", "Another cut of this face gives 1.49 J/m².", "The remaining notes are on the crystal's structure and ground state.", "The crystal lies 14 meV per atom above another structure of this formula, one built by analogy with a form of ErPtZn, in space group Pnma."]}, "run_times": {"this_property": ["The learned potential PET-OMat, first guess at the structure, which DFT may not use (9 atoms): 10 s on 4 vCPUs (AMD EPYC).", "The learned potential PET-OMat, screening and relaxations of candidate slabs, 3 runs (at most 112 atoms): from 30 s (1 face) to 4.2 min (10 faces) on 16 vCPUs (AMD EPYC), summing to 5.8 min.", "Our DFT code, r²SCAN relaxation in a fixed cell, 5 runs (cell with vacuum): from 28 s (27 atoms, 36 k-points, 4 steps) to 2.5 min (54 atoms, 30 k-points, 5 steps) on 16 vCPUs (AMD EPYC), summing to 6.2 min.", "Our DFT code, r²SCAN single point, 6 runs: from 27 s (27 atoms, 64 k-points, cell with vacuum) to 3.5 min (54 atoms, 60 k-points, cell with vacuum) on 16 vCPUs (AMD EPYC), summing to 8.7 min.", "Our DFT code, r²SCAN single point, 3 runs (9 atoms): from 34 s (1,152 k-points) to 1.9 min (1,320 k-points) on 4 vCPUs (AMD EPYC), summing to 4.3 min.", "Together these used 5.8 vCPU-hours.", "These runs were for 5 cuts of its faces together."]}}